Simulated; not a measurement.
{"material": "amorphous Sb₅₅Te₃₅Se₁₀", "nominal_atomic_percent": {"Sb": 55.0, "Se": 10.0, "Te": 35.0}, "how_its_cells_were_made": "A learned potential (a NEP) cooled 6 melts of about 100 atoms (starting temperature 1200 K) at 0.7 to 6.3 K/ps, under 0.3 GPa, and another, PET-MAD, annealed them. VASP, in r²SCAN+rVV10 without spin, then relaxed each glass's atoms and volume at 0 K. The melts were cooled under a load, which was chosen to bring six trial glasses near their measured densities. So fast a quench leaves more disorder than a real glass has, and the composition may really crystallise or unmix.", "remarks": ["Some of these results are doubtful; see the notes after them."], "cell": "Number 5 of 5. One cell's values scatter about the glass's.", "atoms_in_the_cell": {"Sb": 56, "Se": 10, "Te": 36}, "structure": {"method": "A learned potential's quench, last relaxed in r²SCAN+rVV10 by our DFT code.", "cubic_cell_side_angstrom": 15.067, "positions_angstrom": {"Sb": [[9.65, 14.37, 4.13], [4.23, 3.08, 11.44], [15.05, 10.56, 10.51], [0.17, 7.88, 5.32], [1.82, 5.67, 8.61], [2.15, 8.67, 10.43], [0.97, 11.96, 5.83], [4.47, 0.44, 7.03], [2.62, 13.92, 4.47], [4.43, 0.75, 14.77], [8.77, 0.91, 6.34], [9.8, 12.55, 0.29], [0.86, 4.58, 1.79], [7.07, 0.4, 11.0], [8.01, 5.45, 14.55], [7.34, 11.81, 1.68], [10.82, 10.76, 13.3], [3.85, 11.07, 10.68], [5.04, 10.86, 6.6], [13.51, 4.61, 3.41], [6.68, 2.76, 5.39], [7.18, 9.29, 13.97], [13.71, 9.24, 7.39], [9.66, 1.09, 9.94], [3.1, 9.23, 3.68], [8.8, 9.97, 3.43], [13.95, 12.97, 8.48], [12.97, 8.89, 11.78], [11.2, 0.15, 12.13], [2.52, 4.16, 4.18], [7.42, 0.67, 0.09], [9.18, 11.22, 6.03], [1.37, 13.52, 1.84], [14.93, 1.98, 7.82], [9.54, 5.07, 3.84], [8.48, 8.58, 7.08], [1.76, 10.6, 14.43], [12.82, 2.32, 0.05], [10.89, 8.78, 0.34], [0.57, 2.99, 12.43], [7.12, 14.44, 2.72], [5.71, 6.21, 8.77], [13.64, 8.18, 14.54], [9.89, 13.66, 8.54], [13.21, 7.45, 3.34], [8.92, 6.92, 10.66], [3.71, 6.95, 0.52], [13.32, 14.59, 4.58], [6.7, 13.7, 6.57], [1.61, 12.33, 12.11], [5.65, 3.6, 1.61], [0.66, 14.97, 9.73], [11.46, 1.38, 3.31], [12.27, 6.77, 7.93], [11.88, 4.35, 11.68], [14.72, 0.55, 13.68]], "Se": [[7.75, 2.76, 2.98], [2.48, 10.05, 6.82], [6.38, 6.94, 13.11], [8.19, 13.86, 13.54], [14.0, 4.47, 13.87], [4.36, 9.29, 1.38], [1.39, 7.16, 1.7], [14.21, 10.68, 14.89], [4.0, 5.98, 10.68], [8.68, 10.14, 12.0]], "Te": [[11.89, 12.57, 10.39], [2.48, 2.93, 8.31], [5.0, 10.94, 13.23], [3.85, 0.17, 12.11], [11.45, 4.94, 1.43], [7.12, 12.83, 9.26], [11.01, 3.08, 5.61], [12.04, 11.13, 6.06], [6.9, 3.09, 12.36], [0.5, 1.24, 5.08], [14.79, 5.27, 6.52], [10.41, 6.61, 13.11], [1.04, 1.15, 1.02], [3.74, 6.59, 6.76], [0.49, 10.52, 3.4], [10.58, 8.81, 9.25], [9.95, 4.6, 9.48], [1.82, 8.04, 13.18], [6.21, 8.79, 5.01], [13.15, 1.78, 10.68], [7.8, 5.15, 6.28], [11.85, 14.37, 0.83], [6.4, 9.06, 9.03], [2.87, 13.62, 8.41], [6.05, 1.98, 8.83], [12.4, 0.06, 7.2], [3.9, 1.91, 3.12], [11.37, 10.83, 2.29], [4.51, 11.78, 3.9], [13.9, 6.58, 10.41], [4.77, 5.73, 3.24], [10.41, 2.55, 13.59], [3.99, 13.24, 0.71], [10.87, 7.39, 4.98], [2.93, 3.92, 13.89], [7.79, 6.93, 1.81]]}}, "density": {"method": "The volume that VASP's r²SCAN+rVV10 gave after the learned potential's quench.", "known_error": "It was about 4% under the measured density in 32 chalcogenide glasses and films.", "g_per_cm3": 5.92}, "thermal_conductivity": {"method": "Calculated by the harmonic theory of Allen and Feldman, in r²SCAN+rVV10 without spin, by our plane-wave PAW DFT code. That relaxed the cell's atoms again at its volume, to 0.003 eV/Å, and found its force constants by perturbation theory, at 300 eV and Γ. They were interpolated to 4×4×4 wavevectors. The long-ranged forces of the Born charges are left out in this cell, where the filled and empty levels at that k-point, which may be a defect's, lie within 0.5 eV, and the levels there are smeared by 0.05 eV. A mode's diffusivity sums its couplings to the others by the heat flux, and we gave that sum's delta function a Gaussian's standard deviation of 0.28 meV, which is four spacings of the lower half of the modes. The modes have Bose–Einstein statistics, and the structure is frozen at every temperature. Anharmonicity, the long free paths of sound waves, any electrons' heat and a film's interfaces are left out.", "known_error": "It usually reads low, and it failed its check on changes. For about 35 chalcogenide glasses and films at room temperature, it gave a median of about 0.75 of the measured value, and 0.6 to 1.15 for eight in ten. Most bulk selenides read about 0.7, as did Ge₂Sb₂Te₅, the best-measured film, while one laboratory's films and two Te-rich glasses mostly read high. It followed the changes among bulk Ge–Ga–Se glasses, but among like tellurides it did worse than assuming none. Other temperatures are unchecked, and many such glasses soften or crystallise below 600 K.", "at_300_k_w_per_m_k": 0.146, "along_x_y_and_z_at_300_k_w_per_m_k": [0.161, 0.139, 0.138], "by_temperature_w_per_m_k": {"100 K": 0.137, "150 K": 0.142, "200 K": 0.145, "250 K": 0.146, "300 K": 0.146, "400 K": 0.147, "500 K": 0.147, "600 K": 0.147}}, "notes_on_the_results": {"remarks": ["4 of the 6 melts showed Bragg peaks at first, and ended amorphous only when cooled again, faster.", "1 of the 6 melts ended with crystallites or stacked layers, and is left out."]}, "run_times": ["r²SCAN+rVV10 relaxation, perturbation theory and Allen–Feldman sums in our DFT code (102 atoms): 3,110 s on 16 vCPUs (AMD EPYC)."]}